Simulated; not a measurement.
{"formula": "Al2TiO5", "space_group": "Cmcm", "property": "point defect", "of": {"defect": "Mg on Al's site"}, "method": {"name": "HSE06 supercell at one k-point, with the atoms held where r²SCAN left them after a search in PBEsol, and corrected for its size", "program": "VASP 6.6.1, with our DFT code for the band gap and the permittivities, and pydefect 0.10.1 for the correction", "known_error": "Only two deep acceptors' levels were checked, which were 0.06 and 0.13 eV deeper than measured; it binds localised holes less deeply than our study in r²SCAN, by up to 2 eV in the widest gaps."}, "notes": ["Charges from +3 to −1 were calculated, in a supercell of 96 atoms whose images lie 10.0 Å apart. There, at one mean-value k-point, away from Γ, VASP relaxed 14 defect structures with PBEsol, and then, with r²SCAN, the best at each charge that the defect held. A relaxation stops, often at its first step in the second functional, once it is predicted to gain under 4 meV more in the first or 8 meV in the second, and that gain is counted. One that runs out of steps may have up to 50 meV left. The size correction (after Kumagai and Oba) uses a static permittivity of 9 to 24 by axis.", "Only the nearest neighbours are listed, so longer bonds may be left out.", "In such a compound of Ti, HSE06's gap may be too wide as well as too narrow, and the levels' depths err with it.", "The remaining notes are on the crystal's structure and ground state.", "In a wide-gap oxide of Ti, V, Nb, Ta, Mo or W, the gap in r²SCAN is typically 0 to 15% below the measured edge of absorption, by our tests."], "caution": "Some of these results are doubtful; see the notes after them.", "structure": {"cell": {"a": 3.592, "b": 9.347, "c": 9.671}, "sites": [["Al", "8f", 0, 0.1405, 0.0557], ["Ti", "4c", 0, 0.8159, 0.25], ["O", "4c", 0, 0.2359, 0.25], ["O", "8f", 0, 0.0445, 0.617], ["O", "8f", 0, 0.3125, 0.5665]], "relaxed_in": "r²SCAN", "starting_structure": "a calculated one from the Materials Project"}, "values": {"host_band_gap_eV": 4.75, "stable_charges": null, "transition_levels": [{"charges": "+2/0", "above_valence_band_eV": null, "below_conduction_band_eV": null}, {"charges": "0/-1", "above_valence_band_eV": 0.76, "below_conduction_band_eV": 3.99}]}, "ground_state": {"method": "r²SCAN", "program": "our DFT code", "energy_above_hull_meV_per_atom": 23, "magnetic_order": "none"}, "notes_on_the_results": {"notes": ["VASP then ran HSE06 on five of the defect's structures and on the perfect cell, with the atoms held. Those are the states that were stable in r²SCAN or might become so, and the hybrid hasn't tested any other charge. The valence-band top is the perfect cell's highest level, moved by r²SCAN's step from its k-point to the true top, and the gap of 4.8 eV is HSE06's by our DFT code.", "The study in r²SCAN has these doubts. The closed shell at a charge of +1 came out unstable beside a stable open one, from whose structure it wasn't started. So a lower form or spin of it may have been missed, and its energy and levels aren't settled. By this method a hole also traps itself in the perfect crystal, by 0.39 eV, so no more than the rest of its depth binds it to the defect. The hybrid ran only on its structures, so a level beside a charge of +1 isn't settled here either.", "As the Fermi level rises through the gap, the defect's charge seems to go from +2 to 0, then −1. (+2/0) isn't settled, and came out 0.37 eV above the valence-band top and 4.38 eV below the conduction-band bottom. It takes more than one electron at once (negative U), and there the charge +1 lies 0.30 eV higher. (0/−1) lies 0.76 eV above the valence-band top and 3.99 eV below the conduction-band bottom.", "Counting from the valence-band top, the study from r²SCAN's energies, in the same gap, has (+2/0) unsettled at 0.08 eV; (0/−1) at 1.18 eV. That study's energy at a charge of 0 isn't plain r²SCAN's, whose self-interaction tends to spread a carrier. The trapped hole's energy is taken from its orbital, as calculated in the same structure without that carrier. Not all of that study's levels are settled.", "At a charge of −1, it has 6 O at 1.92 to 2.16 Å, where Al had 6 O at 1.83 to 2.08 Å. At a charge of 0, with one unpaired electron and 79% of the atoms' spin on two O, it has 6 O at 1.90 to 2.27 Å, where Al had 6 O at 1.83 to 2.08 Å. At a charge of +2, with one unpaired electron and 90% of the atoms' spin on two O, it has 5 O at 1.89 to 1.98 Å, where Al had 6 O at 1.83 to 2.08 Å, and lies 0.5 Å off the site, and one O atom has moved 1.0 Å off its site.", "At a charge of +2, HSE06 leaves a force of 2.3 eV/Å, net of any in the perfect cell, on an atom, so that state might gain up to some tenths of an eV by relaxing. With self-interaction taken out, the study in r²SCAN traps a hole 1.18 eV from the valence-band top, at a charge of 0. Methods can differ by half an eV or more on such a carrier, even on one structure."]}, "run_times": {"this_property": ["Our DFT code, r²SCAN single point (16 atoms, 80 k-points): 15 s on 4 vCPUs (Intel Xeon Platinum 8259CL).", "Our DFT code, HSE06 single point with band energies (16 atoms, 48 k-points, bands at 3 k-points): 32 s on 16 vCPUs (AMD EPYC).", "Our DFT code, r²SCAN single point with band energies (16 atoms, 108 k-points, bands at 4 k-points): 4 s on 4 vCPUs (AMD EPYC).", "Our DFT code, r²SCAN DFPT Γ-point phonons, permittivity and Born charges with their ground state (16 atoms, 80 k-points, further k-points of its own for the field's response): 14 s on 16 vCPUs (AMD EPYC).", "pydefect, finite-size charge corrections, 27 runs: 2 to 4 s each on 4 vCPUs, summing to 64 s.", "Its runs, timed or not, include those on the perfect crystal, and the semilocal search for the defect's structures."]}}